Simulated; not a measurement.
{"step": "NiCp2* → Ni(cyclo[CCHCHCHCH])(Cp)* + H*", "covered_by": "I*, 6 in the cell, or 3.9 a nm²", "abbreviations": {"Cp": "cyclopentadienyl, C5H5"}, "face": "NiSi(111)", "about": "Part of a network of reactions for the thermal atomic layer deposition of NiSi on itself. The slab was cut from the crystal at rev-vdW-DF2's lattice (a = 5.156, b = 3.364, c = 5.600 Å), and is 8.2 Å thick, with its lowest 57% of atoms held and Ni and Si outermost. In rev-vdW-DF2 it had the lowest surface energy, by only 1 to 3%, of 39 endings of 9 low-index faces that aren't polar, each in its smallest cell, at chemical potentials midway between those of the film's equilibria with its two neighbouring solids. In rev-vdW-DF2's tests of this slab with Cl, CO and an adatom, a finer k-mesh than the energies' moved an energy of adsorption by up to 0.01 eV (0.8%), a wider cell (where the site was the same) by 0.009 eV (0.7%), and more held layers by 0.03 eV (2.3%), where the percentages are of those energies' mean size.", "method": "Plane-wave PAW DFT in our DFT code. rev-vdW-DF2 made the structures and vibrations, from starts that learned potentials proposed, and r²SCAN+rVV10, optB88-vdW and RPBE are single points on those structures. optB88-vdW is close kin to rev-vdW-DF2, so their agreement shows little. RPBE has no dispersion, so it binds large fragments too weakly, to the slab and to each other. A star marks what is adsorbed. Energies are electronic, with no zero-point energy unless they say so. PET-MAD ran with D3 dispersion. The slab is Ni56Si64, with its lowest 68 atoms held, in a cell of 1.54 nm² by 27.5 Å, with a dipole correction. Its k-mesh is 2×2 shifted for structures and 3×3 shifted for energies, which are extrapolated from a Gaussian smearing of 0.2 eV. Each energy had a search for lower electronic states. rev-vdW-DF2's also tested for a magnet, and the other methods have spin only where it found one. In a bond or a structure the slab's atoms are marked (s) and the layer's (l), and z is from the slab's highest atom under the layer alone. Atoms count as bonded within 1.22 times the sum of their covalent radii plus 0.1 Å, and hollows of different stacking aren't told apart. Wavenumbers are with the slab held still, so by the reduced mass the stretch of a bond to one of its atoms is too low, by up to about half where that atom is much the lighter. The layer is held still too, so the stretch of a heavy atom's bond to one of its light atoms can be several times too low. The layer's copies are spectators, and whatever the equation names is added to them. Every structure has that same count, which stay whole on the slab but are arranged anew, and its energy is taken against the layer alone, as its own search arranged it, which needn't be the lowest way. What is added can squeeze the spectators into the rest of a small cell, which can cost more than on a wide face at this coverage. Only a metal atom that is added, bare or in a complex, may bond to spectators, and not if one of its ligands is their like. Any other bond to one counts as another species, and so as another step. Whether such a layer would form, or last at a process's temperature, isn't tested here. Each reactant and product is at its lowest found, in a cell of its own with the whole layer. But NiCp2* was sought by landing the free molecule, so a lower form may lie behind a barrier. A path may pass through such a form, and the values still count from the given one.", "the_layer_alone_in_rev-vdW-DF2": {"copies_by_their_bonds": {"I to 1 Si": 4, "I to 1 Ni and 1 Si": 2}}, "search": "The learned potential PET-MAD began 18 scans and 40 guesses with the bonds half made, tried tops in 64 further arrangements of the spectators, and refined the lowest. DFT tried 2 of its lowest paths, and a lower one may exist. Moves between sites, of the spectators too, are taken to be faster than the step.", "known_errors": ["Against 15 barriers of small molecules on Ru, Rh, Ir and NiAl, derived from measurements (three are those of functionals that match molecular beams, one of them RPBE), the mean absolute error was 0.41 eV (46% of the mean size) in rev-vdW-DF2, 0.50 (55%) in r²SCAN+rVV10, 0.35 (39%) in optB88-vdW and 0.16 (18%) in RPBE. On average rev-vdW-DF2 put the 7 from the gas 0.56 eV (77%) too low, the 5 splittings on the surface 0.29 eV (31%) too low and the 3 recombinations 0.28 eV (22%) too high. In rev-vdW-DF2, 29 differences between them of over 0.2 eV (0.87 on average) were 58% off, and 86% had the right sign. So rev-vdW-DF2 missed our pass mark (0.2 eV and 25%, with differences under 50% off and 85% right in sign). RPBE met it. Trends between faces are barely tested. No measured case had a halogen, a precursor or a large ligand, or was on Mo or a silicide.", "In all 26 whole reactions that were checked against tabulated enthalpies (of metal halides, carbonyls and RuO₄), all four methods put the way from the gaseous precursor to the film too far uphill, by a mean 1.6 to 1.9 eV a molecule (47% to 57% of the mean size). Their spread doesn't show this error, and how it's shared among the steps is unknown.", "That check is of clean faces. Among spectators only two values were checked, water's binding among O on Ru and CO's barrier to burning among O on Rh (with 0.44 of a layer, against the measured 0.5), and the mean absolute error was 0.18 eV (20% of the mean size) in rev-vdW-DF2, 0.33 (37%) in r²SCAN+rVV10, 0.18 (21%) in optB88-vdW and 0.27 (30%) in RPBE. These are too few for a pass.", "A lower arrangement may exist. A fragment that is no step's reactant has seldom had such a start.", "Of 161 random states and tops on covered faces, a search twice as long from another seed found one lower by over 0.1 eV for 29 (18%), by 1.12 eV at most, and only a higher one for 25. It found one for 1 of the 2 that had none.", "In 14 random cases with no spin in the narrower cells, VASP's r²SCAN+rVV10 gave the saddles' heights over their two ends within 0.008 eV of this program's on average (1.0% of their mean size), and 0.04 eV at worst."], "outcome": "The top is a saddle that was converged on DFT's forces, with a negative curvature along its mode. DFT relaxations from its two sides gave the structures before and after it. Those could stop at 0.05 eV/Å, so either may be a shelf and no true minimum.", "top_above_the_reactants_eV": {"covered": {"rev-vdW-DF2": 1.0, "r²SCAN+rVV10": 0.79, "optB88-vdW": 0.96, "RPBE": 1.06, "range": "0.27 eV, 28% of their mean size (0.21 eV without RPBE)"}, "clean": {"rev-vdW-DF2": 0.97, "r²SCAN+rVV10": 0.92, "optB88-vdW": 0.99, "RPBE": 1.13}}, "top_above_the_free_molecule_eV": {"covered": {"rev-vdW-DF2": -0.46, "r²SCAN+rVV10": -0.4, "optB88-vdW": -0.53, "RPBE": 1.38, "range": "1.91 eV, 276% of their mean size (0.13 eV without RPBE)", "signs": "differ, but only by RPBE's"}, "clean": {"rev-vdW-DF2": -0.93, "r²SCAN+rVV10": -0.85, "optB88-vdW": -0.92, "RPBE": 0.46}}, "rise_of_the_top_from_the_clean_face_eV": {"rev-vdW-DF2": 0.47, "r²SCAN+rVV10": 0.45, "optB88-vdW": 0.38, "RPBE": 0.92, "range": "0.54 eV, 97% of their mean size (0.09 eV without RPBE)", "signs": "agree"}, "rates": {"about": "By transition-state theory, at kT/h over the highest in free energy of the top and the two sides, with no tunnelling, diffusion or count of equivalent paths. Where two fragments meet, a constant is per site, and is to be multiplied by both coverages. The adsorbate's atoms vibrate harmonically on a rigid slab, with imaginary modes and those under 50 cm⁻¹ raised to that, which understates the entropy of what is loosely bound. They leave out the layer's own vibrations and the entropy of its arrangements. The products apart have no energy here, so no rise to them is counted.", "°C": [200, 300, 400], "forward": {"rev-vdW-DF2_zero_point_change_to_the_top_eV": -0.19, "rev-vdW-DF2_prefactor_over_the_top_at_300_°C_per_s": "1.9e+13", "log10_rate_constant_per_s": {"rev-vdW-DF2": [4.5, 6.2, 7.3], "r²SCAN+rVV10": [6.7, 8.0, 8.9], "optB88-vdW": [4.9, 6.5, 7.6], "RPBE": [3.9, 5.7, 6.9], "range": [2.8, 2.3, 2.0], "range_without_RPBE": [2.2, 1.8, 1.6]}}, "from_the_gas": {"about": "Of an ideal gas that is trapped at every collision, and then either leaves or takes this step, on 15 sites a nm². It assumes a free way to where the path begins, which may be a ready hole in the layer, so the real chance may be orders of magnitude lower.", "collisions_per_site_and_s_at_10_Pa": [5900.0, 5300.0, 4900.0], "log10_chance_per_collision_if_the_way_in_is_free": {"rev-vdW-DF2": [-0.1, -0.6, -1.2], "r²SCAN+rVV10": [-0.4, -1.1, -1.6], "optB88-vdW": [0.0, -0.3, -0.7], "RPBE": [-19.2, -16.7, -14.9], "range": [19.2, 16.4, 14.2], "range_without_RPBE": [0.4, 0.8, 0.9]}}}, "in_rev-vdW-DF2": {"apart": {"NiCp2*": "C to 1 Si (×2)"}, "along_the_path": {"before": {"eV_against_the_top_on_the_structures_mesh": -0.33, "parting_C14–H15_Å": 1.14, "bonded": "C to 1 Si"}, "top": {"eV_against_the_top_on_the_structures_mesh": 0.0, "parting_C14–H15_Å": 1.54, "bonded": "C to 1 Si; H to 1 Si"}, "after": {"eV_against_the_top_on_the_structures_mesh": -0.31, "parting_C14–H15_Å": 2.47, "bonded": "C to 1 Si; H to 1 Si"}}, "at_the_top": {"bonds_to_the_slab_Å": {"C14–Si(s)": [1.93], "H15–Si(s)": [1.66]}, "own_bonds_Å": {"Ni1–C2": 2.15, "Ni1–C4": 2.13, "C2–C4": 1.43, "Ni1–C6": 2.12, "C4–C6": 1.43, "Ni1–C8": 2.12, "C6–C8": 1.42, "Ni1–C10": 2.13, "C2–C10": 1.43, "C8–C10": 1.44, "Ni1–C12": 2.16, "Ni1–C14": 2.35, "C12–C14": 1.46, "Ni1–C16": 2.13, "C14–C16": 1.47, "Ni1–C18": 2.06, "C16–C18": 1.42, "Ni1–C20": 2.06, "C12–C20": 1.42, "C18–C20": 1.44}, "bader_charge_e": -0.58, "bader_charges_e": {"Ni1": 0.67, "C2": -0.1, "C4": -0.1, "C6": -0.1, "C8": -0.1, "C10": -0.1, "C12": -0.1, "C14": -0.65, "C16": -0.1, "C18": -0.1, "C20": -0.1}, "work_function_eV": {"the_layer_alone": 4.93, "with_it": 4.03}, "moment_of_the_cell_μB": 0.91, "wavenumbers_cm-1": "787i 44 54 73 79 96 124 145 217 233 235 259 270 286 361 414 478 523 569 596 728 774 778 779 788 794 799 807 817 821 862 875 882 889 991 998 999 1024 1027 1031 1033 1111 1112 1122 1154 1242 1247 1300 1307 1330 1383 1387 1401 1412 3096 3127 3127 3130 3135 3140 3141 3144 3153", "to_the_nearest_spectators_Å": ["H17–I(l) 2.87", "H7–I(l) 3.04", "H9–I(l) 3.42"], "structure_Å": "Ni1 0.00 0.00 3.62; C2 0.99 -0.72 5.39; H3 0.68 -0.47 6.40; C4 1.90 0.03 4.59; H5 2.41 0.95 4.88; C6 2.00 -0.62 3.31; H7 2.61 -0.29 2.47; C8 1.15 -1.75 3.33; H9 1.00 -2.46 2.51; C10 0.52 -1.82 4.61; H11 -0.21 -2.56 4.93; C12 -0.48 1.67 2.32; H13 0.27 2.28 1.83; C14 -1.23 0.58 1.70; H15 -2.40 1.27 0.98; C16 -1.97 -0.02 2.81; H17 -2.62 -0.89 2.72; C18 -1.87 0.81 3.96; H19 -2.39 0.67 4.90; C20 -0.92 1.85 3.66; H21 -0.59 2.64 4.33; Si(s) -0.73 -0.21 0.01; Si(s) -3.43 1.45 -0.31; I(l) -1.91 -3.58 2.06; I(l) 4.58 2.02 2.28; I(l) 1.23 -5.87 2.41"}}, "notes": ["In RPBE the reactant lies above the free molecule at this structure, so barriers and rates from that state mean little there."], "doubts": ["The barrier to getting through the layer from the gas has no estimate here, and may be what limits this step."], "run_times": ["a search for a fragment's layers with the learned potential PET-MAD (136 atoms): 3,030 s on 16 vCPUs (AMD EPYC).", "anneals by molecular dynamics, and relaxations with a learned potential, and not DFT (126 atoms): 107 s on one shared H100.", "relaxations with a learned potential, and not DFT (126 atoms): 1 s on one shared H100.", "rev-vdW-DF2 relaxation of a slab in our DFT code, 4 runs (126 atoms): 106 to 313 s each on 16 vCPUs (AMD EPYC, Intel Xeon).", "rev-vdW-DF2 single point on a slab in our DFT code, with a search for lower electronic states, 3 runs (126 atoms): 160 to 1,051 s each on 16 vCPUs (AMD EPYC, Intel Xeon).", "a search for a fragment's poses with the learned potential PET-MAD (141 atoms): 1,757 s on 16 vCPUs (AMD EPYC).", "a search for a step's saddles with the learned potential PET-MAD, 2 runs (141 to 147 atoms): 1,899 to 2,102 s each on 16 vCPUs (AMD EPYC).", "a search for a fragment's poses among spectators with the learned potential PET-MAD (147 atoms): 849 s on 16 vCPUs (Intel Xeon).", "rev-vdW-DF2 search for a saddle and its ends in our DFT code, with the learned potential PET-MAD choosing the steps (147 atoms): 4,819 s on 16 vCPUs (Intel Xeon).", "r²SCAN+rVV10 single point on a slab in our DFT code, with a search for lower electronic states (126 atoms): 626 s on 16 vCPUs (Intel Xeon).", "optB88-vdW single point on a slab in our DFT code, with a search for lower electronic states (126 atoms): 107 s on 16 vCPUs (AMD EPYC).", "RPBE single point on a slab in our DFT code, with a search for lower electronic states (126 atoms): 102 s on 16 vCPUs (Intel Xeon).", "rev-vdW-DF2 single point on a slab in our DFT code, with a search for lower electronic states (147 atoms): 382 s on 32 vCPUs (AMD EPYC).", "r²SCAN+rVV10 single point on a slab in our DFT code, with a search for lower electronic states (147 atoms): 463 s on 32 vCPUs (AMD EPYC).", "optB88-vdW single point on a slab in our DFT code, with a search for lower electronic states (147 atoms): 315 s on 32 vCPUs (AMD EPYC).", "RPBE single point on a slab in our DFT code, with a search for lower electronic states (147 atoms): 268 s on 32 vCPUs (AMD EPYC).", "rev-vdW-DF2 force constants of an adsorbate by finite differences in our DFT code, 4 runs (147 atoms): 1,933 to 6,132 s each on 16 vCPUs (AMD EPYC, Intel Xeon)."]}